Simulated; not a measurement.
{"property": "hyperfine couplings of a paramagnetic defect, as ESR and ENDOR would see them", "host": "monoclinic HfO₂", "formula": "HfO2", "defect": "Al on a site of Hf", "symbol": "Al_Hf", "charge": 0, "spin_S": "1/2", "method": "Every coupling is calculated by DFT, and not measured, in the plane-wave PAW program VASP 6.6.1 (a patched build), with the tensors as in Szász, Hornos, Marsman and Gali (Phys. Rev. B 88, 075202). Each is under its method's name: the screened hybrid HSE06; DD-PBE0, an unscreened hybrid with a share of 1/ε∞ = 0.22 of exact exchange (with ε∞ from r²SCAN in our DFT code); the meta-GGA r²SCAN; or the GGA PBEsol. With less exact exchange a trapped carrier tends to spread further. The cell has 144 sites, on r²SCAN's lattice from our DFT code, with the Γ point alone, a cutoff of 400 eV and the PAW files Al_GW, Hf_sv and O. The starting structure and the spin came from an earlier search over sites, shapes and spins, in r²SCAN and HSE06 in our DFT code. HSE06 relaxed it at that spin, aiming at forces under 0.05 eV/Å. Each method was then made self-consistent at that one structure and spin, from HSE06's orbitals. The contact term includes VASP's perturbative term for the core's polarisation at O, which VASP finds with a GGA's potential in every method. It leaves out the frozen core's polarisation at Al and Hf. No quadrupole coupling is given for Hf, as the field gradient there depends too much on the PAW file or on spin–orbit coupling. The calculation is scalar-relativistic, with no spin–orbit coupling, and so has no g shift and no orbital term. It has no vibrations either. Nuclear spins, moments and abundances are from EasySpin's table, after Stone (IAEA INDC(NDS)-0658 and 0650).", "lab_check": "For nuclei other than transition-metal guests' own, the method passed its check against 73 measured couplings of 45 centres: HSE06's median error in a coupling's size was 7%, with 65 within 30%. DD-PBE0's was 7%, r²SCAN's 10% and PBEsol's 19%. HSE06's median error in 16 measured quadrupole couplings' sizes was 8%, and 58 of 71 centres had the point group of their source's model. Signs weren't checked, and many of the measured values were read from abstracts or from others' tables. Another 8 measured centres have no finished calculation. This centre was among the measured ones, and HSE06's error in size was +4% for the coupling of Al that it puts at 15.9 MHz.", "known_error": "In tests in HSE06 on a few centres, the largest coupling of the atom with the most spin changed by up to 7% in a cell twice as large (5 centres, in SiC, AlN, Si₃N₄ and HfO₂), by up to 3% with a higher cutoff and finer grids (9 centres), and by under 1% when relaxed further (10). In the first two of those tests, weaker couplings changed by up to 11% and 6%. All of those were at the Γ point. For five more centres in smaller cells of InGaZnO₄, In₂O₃ and ZnO, three of them at a mean-value point, the higher cutoff and finer grids changed none by over 4%. In narrower gaps the spin reaches further, and the errors are larger: for Se⁺ in Si, in PBEsol, 512 sites on a mesh changed the nearest Si's coupling by about 20%, and a weaker one by over a factor of two. Each PAW file was tested on a few small radicals or free ions, against all-electron X2C in PySCF in the same functional, with the coupling's operator by our own code. Each isotope below has VASP's error in a for the worst test with s-like spin, and for the worst with pure p or d spin, whose a comes from polarisation alone, where there was such a test. Those errors are percentages of the all-electron HSE06 value, and a positive one lies on the side away from zero. With p or d spin, much of r²SCAN's and PBEsol's difference from HSE06 in a is this error in the core's treatment, so b and the atoms' spins compare the functionals more fairly. The field gradients weren't tested in that way. Quadrupole couplings of B, Zn, Ga, Ge and In may be somewhat off. Searching 61 defects again, with three times the random moves, found a lower state at 7 of their 183 stable charges (4%).", "definitions": "Couplings are for H = S·A·I, with the state's whole spin S, and include the sign of the isotope's magnetic moment. The isotropic part a is the contact term. The axial part b is half of the dipolar principal value of largest size, so an axial tensor has a + 2b along its axis and a − b across it. At g = 2, 28.0 MHz splits a line by 1 mT. Vzz is the electric field gradient's principal value of largest size, and η is |Vxx − Vyy|/|Vzz|. In the methods other than HSE06, b and Vzz are from the principal values whose axes lie nearest to HSE06's. An atom's spin is the net spin, in electrons, of all the space that is nearer to it than to any other atom, so a vacancy's is shared among its neighbours. The parts by angular momentum are those within its PAW sphere, which misses much of a diffuse orbital and can take in some of a neighbour's. Places are in Å from the defect's middle. They and the axes are in the Cartesian frame of the primitive cell below. A small v is a vacancy.", "notes": ["The search met a lower state, at this charge or another, in which the host had rearranged further or another defect had formed. That state wasn't taken as a start.", "The quadrupole coupling of Al may be somewhat too small, through its PAW file."], "structure_in_HSE06": {"in_words": "One Al lies 0.38 Å from a 7-fold site of Hf, with 6 O at 1.85 to 2.10 Å.", "atoms_as_element_x_y_z_spin": ["Al 0.00 0.00 0.00 -0.01", "O -1.64 -0.85 -0.02 0.03", "O 1.06 -1.30 -0.94 0.00", "O -0.71 0.85 -1.58 0.02", "O 0.69 -1.06 1.58 0.00", "O 1.50 1.25 -0.58 0.01", "O -1.06 1.54 0.97 0.88", "O 1.28 1.47 2.12 0.01"]}, "spin_on_all_atoms_by_element": {"HSE06": {"Al": -0.01, "Hf": -0.02, "O": 1.03}, "DD-PBE0": {"Al": -0.01, "Hf": -0.02, "O": 1.03}, "r²SCAN": {"Al": -0.01, "Hf": -0.03, "O": 1.04}, "PBEsol": {"Al": -0.01, "Hf": -0.03, "O": 1.04}}, "isotopes": {"²⁷Al": {"I": "5/2", "γ/2π_MHz/T": 11.103, "Q_barn": 0.1466, "natural_abundance_percent": 100.0, "tests_on_radicals": {"with s-like spin": {"all_electron_a_in_HSE06_MHz": 640, "VASP's_error_percent": {"HSE06": -1, "r²SCAN": -5, "PBEsol": 0}}, "with pure p spin": {"all_electron_a_in_HSE06_MHz": -118, "VASP's_error_percent": {"HSE06": 4, "r²SCAN": 11, "PBEsol": -4}}, "VASP's_error_in_b_in_HSE06_percent": 0}}, "¹⁷O": {"I": "5/2", "γ/2π_MHz/T": -5.774, "Q_barn": -0.0256, "natural_abundance_percent": 0.038, "tests_on_radicals": {"with s-like spin": {"all_electron_a_in_HSE06_MHz": -275, "VASP's_error_percent": {"HSE06": 3, "r²SCAN": 15, "PBEsol": 6}}, "with pure p spin": {"all_electron_a_in_HSE06_MHz": -58.8, "VASP's_error_percent": {"HSE06": 5, "r²SCAN": 69, "PBEsol": 19}}, "VASP's_error_in_b_in_HSE06_percent": 2}}, "¹⁷⁷Hf": {"I": "7/2", "γ/2π_MHz/T": 1.728, "Q_barn": 3.37, "natural_abundance_percent": 18.6, "tests_on_radicals": {"with pure d spin": "none", "with s-like spin": {"all_electron_a_in_HSE06_MHz": 511, "VASP's_error_percent": {"HSE06": 10, "r²SCAN": 10, "PBEsol": 12}}, "VASP's_error_in_b_in_HSE06_percent": -7}}}, "about_the_shells": "No symmetry was imposed on the runs. The approximate point group has those of the crystal's operations that keep the nearby atoms within 0.07 Å (0.2 Å in a flexible network, if its bonds match), and the main spins and their couplings within 15%, in HSE06 or on a mesh if one was run. Spins and tensors are averaged over it, since the supercell and its k-point often have less symmetry than the defect. Where they split like nuclei by more than that, the group found is too low. A shell is the nuclei of one element that lie about as far from the defect's middle and whose principal values match within about 5% of the largest, by symmetry or by chance. Its values are their mean, and its place, neighbours and axis are those of one of them. Only the defect's own atoms, those with the most spin and the most strongly coupled are given, and none that lies nearly as close to the defect's image in the next cell. The values are for one frozen structure, whose spin can be gathered on fewer atoms than ESR finds. A real centre that hops or tunnels between like distortions shows their average, and one on another of the host's sites may differ.", "approximate_point_group": "C1", "shells": [{"nucleus": "²⁷Al", "count": 1, "role": "the defect's own", "place_Å": "0.00 0.00 0.00", "from_the_nearest_atom_with_the_most_spin_Å": 2.1, "neighbours": "6 O at 1.85 to 2.10 Å", "spin_on_each_atom": {"HSE06": -0.007, "DD-PBE0": -0.007, "r²SCAN": -0.008, "PBEsol": -0.006}, "spin_in_its_sphere_in_HSE06": {"s": -0.002, "p": -0.003, "d": -0.001}, "isotropic_a_MHz": {"HSE06": -15.0, "DD-PBE0": -15.0, "r²SCAN": -15.5, "PBEsol": -15.6}, "axial_b_MHz": {"HSE06": 0.85, "DD-PBE0": 0.83, "r²SCAN": 0.66, "PBEsol": 0.48}, "principal_values_in_HSE06_MHz": [-15.9, -15.8, -13.3], "axis_of_b_in_HSE06": "-0.60 0.72 0.35", "quadrupole_coupling_eQVzz/h_MHz": {"HSE06": 6.3, "DD-PBE0": 6.23, "r²SCAN": 5.63, "PBEsol": 5.16}, "η_in_HSE06": 0.54}, {"nucleus": "¹⁷O", "count": 1, "role": "the one with the most spin in HSE06", "place_Å": "-1.06 1.54 0.97", "neighbours": "1 Al at 2.10 Å and 2 Hf at 2.29 Å", "spin_on_each_atom": {"HSE06": 0.876, "DD-PBE0": 0.862, "r²SCAN": 0.781, "PBEsol": 0.603}, "spin_in_its_sphere_in_HSE06": {"s": 0.013, "p": 0.693}, "isotropic_a_MHz": {"HSE06": -50.0, "DD-PBE0": -47.6, "r²SCAN": -95.0, "PBEsol": -23.9}, "core's_part_of_a_in_HSE06_MHz": 109, "axial_b_MHz": {"HSE06": -128, "DD-PBE0": -126, "r²SCAN": -116, "PBEsol": -87.3}, "principal_values_in_HSE06_MHz": [-306, 78.6, 77.7], "axis_of_b_in_HSE06": "0.55 0.67 -0.50", "quadrupole_coupling_eQVzz/h_MHz": {"HSE06": -14.4, "DD-PBE0": -14.2, "r²SCAN": -12.6, "PBEsol": -8.7}, "η_in_HSE06": 0.25}, {"nucleus": "¹⁷O", "count": 1, "place_Å": "-1.57 0.91 3.58", "from_the_nearest_atom_with_the_most_spin_Å": 2.74, "neighbours": "3 Hf at 2.04 to 2.17 Å", "spin_on_each_atom": {"HSE06": 0.039, "DD-PBE0": 0.042, "r²SCAN": 0.054, "PBEsol": 0.068}, "spin_in_its_sphere_in_HSE06": {"s": 0.001, "p": 0.036}, "isotropic_a_MHz": {"HSE06": -8.98, "DD-PBE0": -8.72, "r²SCAN": -11.6, "PBEsol": -6.56}, "core's_part_of_a_in_HSE06_MHz": 5.88, "axial_b_MHz": {"HSE06": -7.16, "DD-PBE0": -7.56, "r²SCAN": -9.37, "PBEsol": -10.7}, "principal_values_in_HSE06_MHz": [-23.3, -1.99, -1.67], "axis_of_b_in_HSE06": "-0.22 0.11 0.97", "quadrupole_coupling_eQVzz/h_MHz": {"HSE06": 1.25, "DD-PBE0": 1.23, "r²SCAN": 1.14, "PBEsol": 1.03}, "η_in_HSE06": 0.77}, {"nucleus": "¹⁷O", "count": 1, "place_Å": "-1.64 -0.85 -0.02", "from_the_nearest_atom_with_the_most_spin_Å": 2.65, "neighbours": "1 Al at 1.85 Å and 2 Hf at 2.03 to 2.13 Å", "spin_on_each_atom": {"HSE06": 0.033, "DD-PBE0": 0.037, "r²SCAN": 0.056, "PBEsol": 0.08}, "spin_in_its_sphere_in_HSE06": {"s": 0.001, "p": 0.03}, "isotropic_a_MHz": {"HSE06": -6.99, "DD-PBE0": -6.91, "r²SCAN": -10.5, "PBEsol": -6.58}, "core's_part_of_a_in_HSE06_MHz": 4.89, "axial_b_MHz": {"HSE06": -6.14, "DD-PBE0": -6.7, "r²SCAN": -9.5, "PBEsol": -12.5}, "principal_values_in_HSE06_MHz": [-19.3, -0.89, -0.82], "axis_of_b_in_HSE06": "-0.06 0.82 0.56", "quadrupole_coupling_eQVzz/h_MHz": {"HSE06": -1.11, "DD-PBE0": -1.07, "r²SCAN": -0.86, "PBEsol": -0.86}, "η_in_HSE06": 0.45}, {"nucleus": "¹⁷⁷Hf", "count": 1, "place_Å": "-2.92 2.85 0.71", "from_the_nearest_atom_with_the_most_spin_Å": 2.29, "neighbours": "7 O at 2.03 to 2.29 Å", "spin_on_each_atom": {"HSE06": -0.009, "DD-PBE0": -0.009, "r²SCAN": -0.011, "PBEsol": -0.009}, "spin_in_its_sphere_in_HSE06": {"p": -0.001, "d": -0.009}, "isotropic_a_MHz": {"HSE06": -15.0, "DD-PBE0": -14.7, "r²SCAN": -14.9, "PBEsol": -12.3}, "axial_b_MHz": {"HSE06": -0.8, "DD-PBE0": -0.77, "r²SCAN": -0.76, "PBEsol": -0.51}, "principal_values_in_HSE06_MHz": [-16.6, -14.5, -13.9], "axis_of_b_in_HSE06": "0.81 -0.59 -0.06"}, {"nucleus": "¹⁷⁷Hf", "count": 1, "place_Å": "-0.34 2.41 2.96", "from_the_nearest_atom_with_the_most_spin_Å": 2.29, "neighbours": "7 O at 2.04 to 2.29 Å", "spin_on_each_atom": {"HSE06": -0.011, "DD-PBE0": -0.011, "r²SCAN": -0.011, "PBEsol": -0.01}, "spin_in_its_sphere_in_HSE06": {"p": -0.001, "d": -0.01}, "isotropic_a_MHz": {"HSE06": -14.1, "DD-PBE0": -13.8, "r²SCAN": -14.2, "PBEsol": -12.3}, "axial_b_MHz": {"HSE06": -0.72, "DD-PBE0": -0.7, "r²SCAN": -0.69, "PBEsol": -0.48}, "principal_values_in_HSE06_MHz": [-15.5, -13.6, -13.0], "axis_of_b_in_HSE06": "0.32 0.49 0.81"}, {"nucleus": "¹⁷O", "count": 1, "place_Å": "-1.64 4.24 -0.03", "from_the_nearest_atom_with_the_most_spin_Å": 2.94, "neighbours": "3 Hf at 2.03 to 2.16 Å", "spin_on_each_atom": {"HSE06": 0.022, "DD-PBE0": 0.024, "r²SCAN": 0.031, "PBEsol": 0.039}, "spin_in_its_sphere_in_HSE06": {"s": 0.001, "p": 0.02}, "isotropic_a_MHz": {"HSE06": -3.75, "DD-PBE0": -3.59, "r²SCAN": -5.36, "PBEsol": -2.51}, "core's_part_of_a_in_HSE06_MHz": 3.32, "axial_b_MHz": {"HSE06": -4.12, "DD-PBE0": -4.34, "r²SCAN": -5.46, "PBEsol": -6.33}, "principal_values_in_HSE06_MHz": [-12.0, 0.5, 0.23], "axis_of_b_in_HSE06": "-0.44 0.90 0.00", "quadrupole_coupling_eQVzz/h_MHz": {"HSE06": -0.98, "DD-PBE0": -0.98, "r²SCAN": -0.99, "PBEsol": -0.91}, "η_in_HSE06": 0.7}, {"nucleus": "¹⁷O", "count": 1, "place_Å": "-0.71 0.85 -1.58", "from_the_nearest_atom_with_the_most_spin_Å": 2.66, "neighbours": "1 Al at 1.93 Å and 2 Hf at 2.02 to 2.04 Å", "spin_on_each_atom": {"HSE06": 0.02, "DD-PBE0": 0.022, "r²SCAN": 0.034, "PBEsol": 0.05}, "spin_in_its_sphere_in_HSE06": {"p": 0.019}, "isotropic_a_MHz": {"HSE06": -2.34, "DD-PBE0": -2.28, "r²SCAN": -4.13, "PBEsol": -1.83}, "core's_part_of_a_in_HSE06_MHz": 3.06, "axial_b_MHz": {"HSE06": -3.99, "DD-PBE0": -4.32, "r²SCAN": -6.03, "PBEsol": -8.16}, "principal_values_in_HSE06_MHz": [-10.3, 1.69, 1.6], "axis_of_b_in_HSE06": "-0.24 0.53 0.81", "quadrupole_coupling_eQVzz/h_MHz": {"HSE06": -0.66, "DD-PBE0": -0.62, "r²SCAN": -0.45, "PBEsol": -0.32}, "η_in_HSE06": 0.28}], "agreement_between_methods": {"about": "Each is against HSE06. The overlap is 1 − Σ|s − s′|/Σ(|s| + |s′|) over all atoms, and is 1 where their spins are the same. The counts and the mean are over the shells above that have a principal value of 5 MHz or more in HSE06, and the mean is of the changes' sizes, in the principal value whose axis lies nearest to that of HSE06's largest. DD-PBE0 has nearly HSE06's share of exact exchange in this host, so their agreement is little test.", "DD-PBE0": {"overlap_of_the_atoms'_spins": 0.99, "shells_with_the_same_sign_of_a": "8 of 8", "same_strongest_shell": true, "mean_change_in_the_largest_principal_value_percent": 3}, "r²SCAN": {"overlap_of_the_atoms'_spins": 0.9, "shells_with_the_same_sign_of_a": "8 of 8", "same_strongest_shell": true, "mean_change_in_the_largest_principal_value_percent": 23}, "PBEsol": {"overlap_of_the_atoms'_spins": 0.74, "shells_with_the_same_sign_of_a": "8 of 8", "same_strongest_shell": true, "mean_change_in_the_largest_principal_value_percent": 32}}, "host_crystal": {"space_group": "P2_1/c", "primitive_cell_Å": ["5.1136 0.0000 -0.0068", "0.0000 5.1816 0.0000", "-0.8647 0.0000 5.2237"], "supercell_matrix": [[-1, 2, -1], [1, 2, 1], [2, -1, -1]], "nearest_image_Å": 12.4}, "run_times": ["a rough start in PBEsol or PBEsol+U, an HSE06 relaxation, and the couplings in HSE06 and then in the three other methods, in VASP (144 atoms): 6,223 s on 16 vCPUs (AMD EPYC)."]}